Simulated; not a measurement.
{"material": "amorphous SiO₂/largely crystalline HfO₂ with an oxide layer of 75% Li and 25% Sr", "family": "dipole layers between amorphous silica and largely crystalline hafnia", "design": {"dopant": "Sr", "codopant": "Li", "share": 75}, "added_cations_1e14_per_cm2": {"Li": 5.44, "Sr": 1.81}, "method": "Learned potentials made this structure. NEP89 quenched the two films, and PET-MAD relaxed them, and then, with every mass set to 25 u, melted the middle of the stack at 5000 K, held it at 3200 K for 4.5 ps, cooled it to 1400 K in 9 ps and then to 100 K, and relaxed it. r²SCAN at 500 eV (PAW, Γ point, dipole correction) then relaxed it for up to 12 steps, towards 0.12 eV/Å. Atoms tagged 0 stayed where the potentials put them, and those tagged 2 moved as one body. The undoped stacks' and crystalline oxides' values were calculated beforehand in the DFT code, with the same PAW files. A threshold shift is the vacuum step of a blank, which is the same stack with a layer of HfO₂, less this stack's.", "check_against_measurements": "This method missed its check: for six elements, differences between mean shifts were 0.32 V off, where 0.25 was allowed and predicting no change gives 0.44. That supports a large change's direction, and not its size. The other quantities are unchecked. No measured shift was compared for Li. Measured with Sr alone, in other stacks: the most negative of five caps of unknown dose (Kirsch et al., Applied Physics Letters, 2008), whose shifts were 0.25 to 0.6 V in size (Sivasubramani et al., VLSI Symposium 2007).", "limits": "There is no silicon channel, gate metal or fixed charge, and the layer was put at the interface by hand. The potentials have no explicit long-range electrostatics. PET-MAD's energies favour large dipoles more than r²SCAN's do, so it probably exaggerates differences between layers. The slab's free faces can set its gap. The melt's height is fixed by an assumed volume for each oxide, which the added thickness mostly repeats.", "note": "This is one small glass. Its step scatters from glass to glass by 0.6 to 1.2 V, depending on the layer, so only the mean of many is a prediction. A state's shares are as the DFT code divides it among the atoms, and another division would give other shares.", "zero_of_the_shifts": "The blank only adds HfO₂ to HfO₂, which should shift nothing, yet its vacuum step lies 0.26 ± 0.05 V from that of the stack with no layer, for an unknown cause. So the zero of these shifts is unsure by about that much, and those from the blank were mostly more negative than the measured ones.", "threshold_shift_of_all_cells_V": {"mean": -1.035, "standard_error": 0.076, "cells": 128, "mean_from_the_stack_with_no_layer": -0.77}, "r2SCAN": {"vacuum_step_hafnia_less_silica_eV": -0.98, "slab_gap_eV": 4.409, "highest_filled_state_shares": {"O": 0.93, "Si": 0.0, "Hf": 0.05, "Li": 0.01, "Sr": 0.01}, "lowest_empty_state_shares": {"O": 0.42, "Si": 0.0, "Hf": 0.57, "Li": 0.0, "Sr": 0.0}, "threshold_shift_V": -0.947, "largest_force_left_eV_per_angstrom": 0.114, "dopants": {"Li": {"effective_coordination_number": 2.87, "oxygen_bond_angstrom": 1.948, "share_of_its_oxygens_on_Si": 0.73, "share_of_its_oxygens_on_Hf": 0.53}, "Sr": {"effective_coordination_number": 6.64, "oxygen_bond_angstrom": 2.669, "share_of_its_oxygens_on_Si": 0.43, "share_of_its_oxygens_on_Hf": 0.71}}, "Si_O_Si_bridges": 44, "oxygens_on_one_Si": 9, "O_O_bonds": 0}, "structure_from_the_learned_potentials": {"cell_angstrom": [10.5, 10.5, 28.0], "elements": "O O O O Si O O Si Si Si O O Si O O O O Si Si O O O O O Si Si O Si O O O O O Si Si Si O Si Si Si Si O O O O O O Si O O O O O O O O O O Si Si Si O O Si O O Si O O O Si O O O O O Hf O O Hf O O O O Hf O O O O O O O Hf O Hf O Hf O O Hf O O Hf Hf Hf Hf O Hf Hf O O Hf O O Hf O O O O O O Hf Hf O Hf O O O O O Hf Hf Hf O O Hf O Hf O O Hf O O O Li O Sr O O Li Li O O Sr Li Li Li", "tags": "1011010000011000100100010110010101111111100011011001010111101110100100012111122221221221111122111222111211122112121221212111211212122222122112221111111111111", "positions_angstrom": [[2.485, 6.716, 10.527], [8.428, 9.501, 7.54], [1.278, 2.54, 9.713], [0.118, 5.447, 10.478], [6.46, 1.243, 6.064], [7.257, 6.998, 12.317], [7.334, 5.438, 5.78], [0.918, 10.482, 6.578], [5.293, 10.36, 8.308], [8.407, 6.592, 6.239], [3.147, 2.494, 6.147], [1.97, 6.241, 14.667], [6.572, 7.979, 11.272], [2.041, 4.934, 6.117], [6.105, 4.55, 8.03], [6.341, 0.931, 7.656], [5.092, 10.341, 9.894], [0.314, 2.493, 8.39], [7.405, 8.448, 8.236], [1.724, 10.066, 10.281], [0.814, 1.424, 7.3], [8.409, 8.034, 5.408], [5.873, 8.886, 7.847], [4.555, 5.117, 10.294], [0.693, 5.272, 6.984], [5.072, 10.35, 11.51], [5.294, 1.361, 11.998], [3.574, 0.929, 6.192], [9.287, 2.164, 8.784], [5.358, 2.752, 9.767], [3.861, 0.274, 7.668], [3.652, 9.829, 12.126], [2.281, 0.068, 5.68], [0.504, 9.484, 9.378], [3.559, 6.178, 14.377], [10.412, 4.919, 12.009], [0.493, 6.126, 17.005], [1.056, 6.546, 9.767], [9.022, 1.292, 10.147], [0.334, 6.178, 14.626], [2.078, 10.219, 11.877], [7.872, 6.982, 7.731], [10.147, 10.115, 5.629], [5.003, 0.852, 5.394], [6.272, 9.405, 12.061], [0.27, 7.972, 9.959], [0.218, 3.897, 7.649], [6.204, 2.42, 11.14], [1.992, 1.368, 12.108], [9.927, 5.966, 6.214], [1.153, 6.205, 8.212], [5.033, 7.532, 10.864], [7.592, 0.254, 5.403], [1.18, 9.39, 12.879], [3.555, 4.084, 8.157], [7.512, 1.518, 10.637], [3.856, 5.977, 12.715], [10.201, 4.716, 15.05], [0.976, 2.359, 11.306], [6.264, 4.364, 6.398], [3.961, 6.362, 11.121], [9.645, 10.31, 9.771], [9.033, 4.291, 12.374], [4.898, 4.13, 9.071], [9.975, 1.766, 11.386], [6.743, 2.852, 5.949], [3.355, 4.049, 6.532], [1.096, 3.736, 12.177], [0.94, 9.397, 7.782], [4.732, 4.597, 5.843], [8.635, 9.6, 5.931], [7.396, 8.323, 9.878], [4.64, 9.552, 20.791], [10.485, 0.939, 15.052], [3.283, 0.78, 18.85], [8.537, 4.351, 18.914], [9.885, 4.396, 17.202], [7.408, 0.806, 22.551], [2.111, 9.55, 20.585], [0.868, 2.552, 22.173], [7.408, 7.808, 22.562], [0.221, 6.23, 12.932], [7.408, 4.301, 22.557], [4.965, 4.306, 22.599], [4.293, 0.558, 16.93], [4.965, 7.8, 22.602], [4.644, 2.554, 20.786], [8.491, 7.79, 18.918], [8.493, 0.724, 18.832], [0.77, 4.318, 18.745], [4.311, 7.522, 14.915], [8.23, 9.16, 16.708], [6.113, 2.553, 22.18], [9.887, 9.552, 20.794], [4.412, 4.504, 17.072], [8.601, 2.647, 16.869], [7.362, 2.508, 18.474], [4.966, 0.805, 22.602], [7.36, 6.061, 20.602], [6.112, 9.552, 22.183], [5.75, 6.178, 16.83], [3.192, 6.102, 17.058], [10.002, 1.013, 16.913], [0.863, 6.053, 22.176], [2.015, 2.616, 18.462], [1.755, 9.594, 18.503], [0.789, 0.938, 18.56], [3.525, 7.802, 21.071], [6.108, 6.053, 22.183], [3.327, 4.345, 18.907], [0.31, 9.559, 16.974], [8.772, 7.804, 21.084], [4.173, 4.734, 14.922], [7.358, 9.554, 20.598], [7.123, 6.062, 18.422], [4.642, 6.054, 20.783], [10.221, 4.306, 22.604], [6.069, 1.054, 17.966], [2.162, 7.806, 22.549], [0.714, 2.754, 16.827], [9.888, 6.056, 20.79], [1.833, 6.112, 18.551], [7.104, 9.562, 18.288], [6.065, 4.085, 18.182], [3.528, 4.304, 21.068], [3.782, 0.688, 15.071], [6.36, 3.689, 12.063], [2.115, 2.555, 20.585], [5.981, 7.837, 18.684], [2.162, 4.3, 22.542], [4.452, 7.788, 17.267], [3.53, 0.803, 21.068], [8.776, 4.305, 21.082], [10.222, 0.804, 22.602], [9.891, 2.556, 20.79], [0.867, 9.55, 22.175], [8.432, 6.076, 16.908], [8.779, 0.804, 21.08], [2.162, 0.8, 22.539], [3.496, 2.643, 16.936], [9.777, 7.816, 17.254], [2.112, 6.059, 20.589], [10.219, 7.801, 22.606], [7.364, 2.558, 20.596], [9.157, 3.475, 14.019], [3.258, 7.793, 18.972], [2.018, 2.296, 14.698], [0.706, 7.843, 18.798], [3.057, 9.389, 16.981], [0.185, 7.99, 12.209], [7.491, 5.133, 11.991], [5.605, 9.417, 16.742], [10.012, 7.53, 15.055], [7.16, 7.565, 14.933], [3.674, 9.418, 14.394], [0.334, 9.612, 14.65], [5.009, 4.231, 13.169]]}, "structure_after_r2SCAN": {"cell_angstrom": [10.5, 10.5, 28.0], "elements": "O O O O Si O O Si Si Si O O Si O O O O Si Si O O O O O Si Si O Si O O O O O Si Si Si O Si Si Si Si O O O O O O Si O O O O O O O O O O Si Si Si O O Si O O Si O O O Si O O O O O Hf O O Hf O O O O Hf O O O O O O O Hf O Hf O Hf O O Hf O O Hf Hf Hf Hf O Hf Hf O O Hf O O Hf O O O O O O Hf Hf O Hf O O O O O Hf Hf Hf O O Hf O Hf O O Hf O O O Li O Sr O O Li Li O O Sr Li Li Li", "tags": "1011010000011000100100010110010101111111100011011001010111101110100100012111122221221221111122111222111211122112121221212111211212122222122112221111111111111", "positions_angstrom": [[2.542, 6.823, 10.386], [8.428, 9.501, 7.54], [1.313, 2.566, 9.67], [0.189, 5.409, 10.441], [6.46, 1.243, 6.064], [7.273, 6.966, 12.174], [7.334, 5.438, 5.78], [0.918, 10.482, 6.578], [5.293, 10.36, 8.308], [8.407, 6.592, 6.239], [3.147, 2.494, 6.147], [2.23, 6.665, 14.374], [6.615, 8.002, 11.168], [2.041, 4.934, 6.117], [6.105, 4.55, 8.03], [6.341, 0.931, 7.656], [5.145, 10.377, 9.892], [0.314, 2.493, 8.39], [7.405, 8.448, 8.236], [1.814, 10.066, 10.185], [0.814, 1.424, 7.3], [8.409, 8.034, 5.408], [5.873, 8.886, 7.847], [4.582, 5.151, 10.258], [0.693, 5.272, 6.984], [5.145, 10.377, 11.504], [5.39, 1.378, 11.998], [3.574, 0.929, 6.192], [9.287, 2.164, 8.784], [5.346, 2.746, 9.76], [3.861, 0.274, 7.668], [3.714, 9.849, 12.076], [2.281, 0.068, 5.68], [0.537, 9.482, 9.374], [3.798, 6.484, 14.138], [10.53, 4.966, 12.011], [0.82, 6.462, 16.474], [1.064, 6.569, 9.755], [9.066, 1.297, 10.151], [0.613, 6.421, 14.481], [2.161, 10.274, 11.768], [7.872, 6.982, 7.731], [10.147, 10.115, 5.629], [5.003, 0.852, 5.394], [6.316, 9.38, 12.043], [0.265, 7.982, 9.965], [0.218, 3.897, 7.649], [6.262, 2.427, 11.095], [2.114, 1.42, 11.975], [9.927, 5.966, 6.214], [1.153, 6.205, 8.212], [5.125, 7.622, 10.581], [7.592, 0.254, 5.403], [1.212, 9.512, 12.759], [3.555, 4.084, 8.157], [7.549, 1.491, 10.615], [4.036, 6.223, 12.512], [10.58, 4.874, 14.772], [1.036, 2.399, 11.258], [6.264, 4.364, 6.398], [4.027, 6.5, 10.922], [9.703, 10.326, 9.789], [9.171, 4.325, 12.416], [4.898, 4.13, 9.071], [10.033, 1.812, 11.366], [6.743, 2.852, 5.949], [3.355, 4.049, 6.532], [1.215, 3.763, 12.14], [0.94, 9.397, 7.782], [4.732, 4.597, 5.843], [8.635, 9.6, 5.931], [7.504, 8.406, 9.857], [4.976, 9.873, 20.354], [10.576, 1.394, 14.653], [3.616, 1.074, 18.411], [8.858, 4.656, 18.51], [10.194, 4.673, 16.818], [7.745, 1.127, 22.113], [2.447, 9.871, 20.148], [1.205, 2.873, 21.736], [7.744, 8.129, 22.125], [0.432, 6.337, 12.769], [7.744, 4.622, 22.12], [5.301, 4.627, 22.162], [4.626, 0.868, 16.503], [5.301, 8.121, 22.165], [4.98, 2.875, 20.349], [8.813, 8.13, 18.484], [8.834, 1.055, 18.402], [1.103, 4.668, 18.306], [4.619, 7.807, 14.614], [8.587, 9.568, 16.306], [6.45, 2.874, 21.742], [10.223, 9.873, 20.356], [4.734, 4.8, 16.714], [8.906, 2.978, 16.461], [7.672, 2.833, 18.058], [5.302, 1.126, 22.165], [7.696, 6.382, 20.164], [6.448, 9.873, 21.746], [6.077, 6.468, 16.438], [3.522, 6.414, 16.666], [10.275, 1.3, 16.566], [1.199, 6.374, 21.738], [2.344, 2.902, 18.052], [2.097, 9.893, 18.06], [1.12, 1.205, 18.184], [3.861, 8.124, 20.633], [6.444, 6.374, 21.746], [3.644, 4.659, 18.495], [0.667, 9.885, 16.481], [9.108, 8.125, 20.647], [4.389, 5.009, 14.627], [7.694, 9.875, 20.16], [7.449, 6.371, 18.014], [4.978, 6.376, 20.346], [10.557, 4.627, 22.167], [6.408, 1.374, 17.535], [2.498, 8.127, 22.112], [1.022, 3.002, 16.487], [10.224, 6.377, 20.352], [2.143, 6.442, 18.113], [7.423, 9.895, 17.872], [6.394, 4.398, 17.801], [3.864, 4.625, 20.63], [4.031, 1.002, 14.692], [6.485, 3.739, 11.928], [2.451, 2.876, 20.148], [6.314, 8.155, 18.268], [2.498, 4.621, 22.105], [4.79, 8.102, 16.866], [3.866, 1.124, 20.631], [9.112, 4.626, 20.645], [10.558, 1.125, 22.165], [10.227, 2.877, 20.353], [1.203, 9.871, 21.737], [8.765, 6.377, 16.532], [9.115, 1.125, 20.642], [2.498, 1.122, 22.101], [3.825, 2.946, 16.552], [10.07, 8.162, 16.82], [2.448, 6.38, 20.152], [10.555, 8.122, 22.169], [7.7, 2.88, 20.158], [9.542, 3.229, 13.983], [3.567, 8.13, 18.543], [2.324, 2.671, 14.352], [1.013, 8.154, 18.331], [3.394, 9.682, 16.524], [0.174, 8.104, 12.241], [7.669, 5.119, 11.849], [5.946, 9.729, 16.325], [10.172, 7.78, 14.678], [7.385, 7.843, 14.543], [3.765, 9.647, 14.265], [0.425, 9.992, 14.379], [5.199, 4.577, 12.884]]}, "run_times": ["melt and quench of 2 cells with the learned potential PET-MAD, 64 runs (157 atoms): 3,216 to 5,076 s each on 4 vCPUs (AMD EPYC).", "r²SCAN relaxation, 128 runs (157 atoms): 80 to 782 s each on 16 vCPUs (AMD EPYC, Intel Xeon).", "HSE06 single point, 4 runs (157 atoms): 375 to 654 s each on 16 vCPUs (AMD EPYC)."]}